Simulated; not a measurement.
{"formula": "Ba2NH", "space_group": "R-3m", "property": "point defect", "of": {"defect": "interstitial H"}, "method": {"name": "r²SCAN supercell at one k-point, searched from several starting structures in PBEsol, relaxed in VASP, given its energies by single points in our DFT code, corrected for its size, and set against HSE06's band edges", "program": "VASP 6.6.1 for the supercells' structures, with our DFT code for their energies, our DFT code for the band edges and the permittivity, and pydefect 0.10.1 for the correction", "known_error": "Hydrogen's levels were 0.07 eV from measured ones on average in eight semiconductors; formation energies were 0.5 eV off for Schottky and Frenkel pairs, nearly all in halides, and a like calculation of neutral oxygen vacancies was 0.8 eV off. All those tests but the oxygen vacancies' had VASP's energies for the supercells, and not our DFT code's. The cells weren't relaxed again in our DFT code, which would usually change the energies only slightly."}, "notes": ["Charges from +1 to −1 were calculated, in a supercell of 48 atoms whose images lie 10.8 Å apart. There, at one mean-value k-point, away from Γ, VASP relaxed twelve defect structures with PBEsol, and then, with r²SCAN, the best at each charge that the defect held. A relaxation stops, often at its first step in the second functional, once it is predicted to gain under 4 meV more in the first or 8 meV in the second, and that gain is counted. One that runs out of steps may have up to 50 meV left. The size correction (after Kumagai and Oba) uses a static permittivity of 15 to 105 by axis.", "Only its likeliest places were calculated, so a lower one may have been missed. Only the nearest neighbours are listed, so longer bonds may be left out.", "The remaining notes are on the crystal's structure and ground state.", "A real form can lie above another if it is made at high pressure or temperature. DFT can also misrank two forms, as r²SCAN puts rutile above anatase, and hcp Co above bcc.", "The gap in r²SCAN is typically 20 to 30% too narrow, by our tests."], "values": {"host_band_gap_eV": 1.98, "stable_charges": [1, -1], "transition_levels": [{"charges": "+1/-1", "above_valence_band_eV": 1.67, "below_conduction_band_eV": 0.31}], "formation_energy_with_fermi_level_at_valence_band_top_eV": {"+1": -1.27, "-1": 2.08}, "formation_energy_with_fermi_level_in_mid_gap_eV": -0.28, "growth_for_these_energies": {"favours_the_defect": "most", "chemical_potentials_from_elements_at_0_K_eV": {"H": -0.73}, "in_equilibrium_with": ["N₂ gas at 1000 K and 1 bar", "solid BaH₂ from the Materials Project"]}, "opposite_growth": {"chemical_potentials_from_elements_at_0_K_eV": {"H": -0.9}, "in_equilibrium_with": ["solid Ba₄N₂H from Alexandria"], "adds_to_formation_energy_eV": 0.17}}, "structure": {"cell": {"a": 4.008, "c": 20.714}, "sites": [["Ba", "6c", 0, 0, 0.2609], ["N", "3a", 0, 0, 0], ["H", "3b", 0, 0, 0.5]], "relaxed_in": "r²SCAN", "starting_structure": "a measured one from the Crystallography Open Database"}, "ground_state": {"method": "r²SCAN", "program": "our DFT code", "energy_above_hull_meV_per_atom": 13, "magnetic_order": "none"}, "notes_on_the_results": {"notes": ["Aligned by the mean electrostatic potential, HSE06's valence-band top lies 0.47 eV below r²SCAN's, and its conduction-band bottom 0.20 eV above r²SCAN's, whose gap is 1.31 eV with the supercell's settings. Unless it is said below, a deep level stays put while those edges move, so its depth changes by that edge's shift.", "The formation energies and levels are from single points in our DFT code with r²SCAN, at the same k-point, on the structures that VASP relaxed: the perfect cell's and the defect's at charges of +1 and −1. The elements' energies are our DFT code's too, as the chemical potentials are. The structures, the spins and the orbitals that decide which states count are VASP's. So are r²SCAN's own gap and band edges above.", "The level (+1/−1) takes more than one electron at once (negative U), and there the charge 0 lies 0.30 eV higher by a hydrogen-like estimate.", "At a charge of −1, it has 4 Ba at 2.54 Å, 3 H at 2.71 Å and 1 N at 2.98 Å. At a charge of +1, it has 1 N at 1.04 Å.", "H₂ and N₂ are taken as no richer than at 1000 K and 1 bar, and all else is at 0 K. With the Fermi level less than 1.27 eV above the valence-band top its energy is below zero, so it would form until it had pushed the Fermi level back.", "The remaining notes are on the crystal's structure and ground state.", "The crystal lies 13 meV per atom above another structure of this formula, one from OQMD in space group P-3m1."]}, "run_times": {"this_property": ["Our DFT code, r²SCAN single point, 2 runs (4 atoms): 6 s (108 k-points) and 7 s (400 k-points) on 4 vCPUs (AMD EPYC).", "Our DFT code, HSE06 single point with band energies (4 atoms, 196 k-points, bands at 5 k-points): 43 s on 16 vCPUs (AMD EPYC).", "Our DFT code, r²SCAN single point with band energies (4 atoms, 196 k-points, bands at 4 k-points): 6 s on 4 vCPUs (AMD EPYC).", "Our DFT code, r²SCAN DFPT Γ-point phonons, permittivity and Born charges with their ground state (4 atoms, 196 k-points, further k-points of its own for the field's response): 27 s on 4 vCPUs (AMD EPYC).", "Our DFT code, r²SCAN DFPT Γ-point phonons with their ground state (4 atoms, 784 k-points): 12 s on 16 vCPUs (AMD EPYC).", "pydefect, finite-size charge corrections, 12 runs: 2 to 3 s each on 4 vCPUs (AMD EPYC), summing to 26 s.", "Our DFT code, r²SCAN single point, 3 runs (1 k-point): from 18 s (48 atoms) to 31 s (49 atoms, charged cell) on 4 vCPUs (Intel Xeon), summing to 80 s.", "Its runs, timed or not, include those on the perfect crystal, and any on an element, but not those behind its hull of competing phases."]}}